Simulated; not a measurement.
{"formula": "KSrCoH6", "space_group": "F-43m", "property": "point defect", "of": {"defect": "Ho on Sr's site"}, "method": {"name": "r²SCAN supercell at one k-point, searched from several starting structures in PBEsol, corrected for its size, and set against HSE06's band edges, with the 4f electrons of Ho held in the core, as many as Ho³⁺ has", "program": "VASP 6.6.1, with our DFT code for the band edges and the permittivity, and pydefect 0.10.1 for the correction", "known_error": "This sort of defect wasn't checked systematically, but donors' levels deeper than 0.1 eV were 0.4 eV from measured ones on average, and anion vacancies' 0.6 eV; any level at which the 4f shell of Ho gains or loses an electron is missing, and so is any charge that needs one; formation energies were 0.5 eV off for Schottky and Frenkel pairs, nearly all in halides, and a like calculation of neutral oxygen vacancies was 0.8 eV off."}, "notes": ["Only the nearest neighbours are listed, so longer bonds may be left out. HSE06 may make the gap of a non-magnetic compound of Co far too wide, as it does pyrite's by over 1 eV, so levels may lie nearer one edge or both than is given. The edges' error also passes into the formation energies of charged states, and of those with a shallow or localised carrier.", "The remaining notes are on the crystal's structure and ground state.", "The gap in r²SCAN is typically 20 to 30% too narrow, by our tests."], "caution": "Some of these results are doubtful; see the notes after them.", "structure": {"cell": {"a": 7.536}, "sites": [["K", "4a", 0, 0, 0], ["Sr", "4b", 0.5, 0.5, 0.5], ["Co", "4c", 0.25, 0.25, 0.25], ["H", "24g", 0.0448, 0.25, 0.25]], "relaxed_in": "r²SCAN", "starting_structure": "a calculated one, made by putting other elements into a structure from the Materials Project or the Crystallography Open Database and relaxing it with the learned potential PET-OMat"}, "values": {"host_band_gap_eV": 4.38, "stable_charges": [1, 0], "further_charges_may_be_stable": true, "transition_levels": [{"charges": "+1/0", "above_valence_band_eV": null, "below_conduction_band_eV": null}], "formation_energy_with_fermi_level_at_valence_band_top_eV": {"+1": -2.31, "0": null}, "formation_energy_with_fermi_level_in_mid_gap_eV": -0.13, "growth_for_these_energies": {"chemical_potentials_from_elements_at_0_K_eV": {"Ho": -1.37, "Sr": -0.96}, "in_equilibrium_with": ["elemental Co", "solid HoH₂ from the Materials Project", "solid KH from the Materials Project", "solid Sr₂CoH₆ (structure by analogy)"]}, "unpaired_electrons_outside_4f_shells": {"+1": 0, "0": 1}}, "ground_state": {"method": "r²SCAN", "program": "our DFT code", "energy_above_hull_meV_per_atom": 0, "magnetic_order": "none"}, "notes_on_the_results": {"notes": ["Charges from +1 to −3 were calculated, in a supercell of 72 atoms whose images lie 10.7 Å apart. There, at one mean-value k-point, away from Γ, VASP relaxed 18 defect structures with PBEsol, and then, with r²SCAN, the best at each charge that the defect held. A relaxation stops, often at its first step in the second functional, once it is predicted to gain under 4 meV more in the first or 8 meV in the second, and that gain is counted. One that runs out of steps may have up to 50 meV left. The size correction (after Kumagai and Oba) uses a static permittivity of 7.7.", "Aligned by the mean electrostatic potential, HSE06's valence-band top lies 1.50 eV below r²SCAN's, and its conduction-band bottom 0.50 eV above r²SCAN's, whose gap is 2.37 eV with the supercell's settings. Unless it is said below, a deep level stays put while those edges move, so its depth changes by that edge's shift.", "It isn't known whether the defect can turn negative.", "At a charge of +1, it has 12 H at 2.47 to 2.50 Å and 4 Co at 3.06 Å, where Sr had 12 H at 2.69 Å and 4 Co at 3.26 Å. At a charge of 0 the defect has the localised electron. 46% of its orbital is on one Co, with 11% on one Ho and 8% on another Co, up to 5.0 Å away. The first Co's 6 bonds to H, of 1.55 Å, lengthen by between 0.00 and 0.10 Å.", "By these energies the crystal can't form from H₂ at 1000 K and 1 bar (−0.71 eV for H), so the growth that needs the least of that gas is taken, whether or not it is the best.", "The following capture's numbers are only for information, and aren't settled, since the energy of one of its two charges isn't. At a charge of 0 the defect can capture a hole from the valence-band top, which frees 3.71 eV. The atoms then move, by 2.1 amu^½ Å in mass-weighted distance, and give 0.67 eV to phonons, so the emission peaks at 3.04 eV. Of that relaxation, 0.38 eV is the correction for the cell's size, mostly for the ions' polarisation beyond it. The motion and its forces are only those within the cell. By the forces that set off that motion, the phonons' mean energy is 142 meV, and so the Huang–Rhys factor is 4.7. That makes the band 0.73 eV wide at half its height in the cold, and 0.73 eV at 300 K. The two states' parabolas cross 3.4 eV up, which is the classical barrier to capture without light. Any error in HSE06's gap passes into these energies.", "The 4f electrons of Ho are held in the core, so any band edge, level or trapping that they would bring is left out. At a charge of −1 the extra electrons spread widely from each of the search's usual starting structures that settled in PBEsol, whose conduction band lies too low. So four distorted starting structures were relaxed again at a k-point where that band lies 0.22 eV higher. None gave a settled structure with those electrons localised in the gap. A DX centre isn't ruled out.", "At a charge of 0 the electron is loosely trapped. In our tests such ones came out up to 1.1 eV deeper than in HSE06, so that charge's energy and levels aren't settled.", "These numbers aren't settled, and are only for information. With the Fermi level at the valence-band top, the formation energy came out at 1.40 eV at a charge of 0. A localised carrier's energy is from an orbital of the distorted cell without it, and moves with its band edge from r²SCAN to HSE06. Counted from the valence-band top, the runs put the level (+1/0) at 3.71 eV.", "With the Fermi level less than 2.31 eV above the valence-band top its energy is below zero, so it would form until it had pushed the Fermi level back."]}, "run_times": {"this_property": ["Our DFT code, r²SCAN single point (9 atoms, 5×5×5 k-mesh): 6 s on 4 vCPUs (Intel Xeon).", "Our DFT code, HSE06 single point with band energies (9 atoms, 5×5×5 k-mesh, bands at 2 k-points): 15 s on 16 vCPUs (Intel Xeon).", "Our DFT code, r²SCAN single point with band energies (9 atoms, 6×6×6 k-mesh, bands at 4 k-points): 9 s on 4 vCPUs (Intel Xeon).", "Our DFT code, r²SCAN DFPT Γ-point phonons, permittivity and Born charges with their ground state (9 atoms, 5×5×5 k-mesh, further k-points of its own for the field's response): 47 s on 4 vCPUs (Intel Xeon).", "pydefect, finite-size charge corrections, 21 runs: 1 to 3 s each on 4 vCPUs (AMD EPYC), summing to 44 s.", "Its runs, timed or not, include those on the perfect crystal, and any on an element, but not those behind its hull of competing phases."]}}